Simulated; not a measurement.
{"formula": "Cs3As5O9", "space_group": "P31m", "property": "infrared spectrum", "method": {"name": "r²SCAN, from the harmonic vibrations at Γ and the Born charges", "program": "dft", "known_error": "In our tests of r²SCAN on 200 measured infrared and Raman lines of 41 crystals, half of the frequencies were within 1.6% and nine in ten within 7%, soft ones worst, but no intensity was compared with a measurement."}, "notes": ["By symmetry, the optical modes are 9A1 + 16E, seen in both Raman and infrared spectra; and 7A2, seen in neither.", "Only a few kinds of bond are examined in naming a mode's motion, so it may also stretch others.", "The lines are at their harmonic, transverse frequencies, and a negative one is imaginary. Stability away from Γ wasn't calculated. Intensities are areas, averaged over directions and for a mole of the formula as it's written. A relative one has the largest as 100, and is null where symmetry forbids the line. Brackets give the direction of the field that is absorbed. Only the main shares of the kinetic energy are given.", "The remaining notes are on the crystal's structure and ground state.", "The gap in r²SCAN is typically 20 to 30% too narrow, by our tests."], "caution": "Some of these results are doubtful; see the notes after them.", "structure": {"cell": {"a": 8.586, "c": 6.039}, "sites": [["Cs", "3c", 0.3703, 0, 0], ["As", "2b", "1/3", "2/3", 0.473], ["As", "3c", 0.7385, 0, 0.5046], ["O", "3c", 0.6822, 0, 0.2386], ["O", "6d", 0.1839, 0.7123, 0.629]], "relaxed_in": "r²SCAN", "starting_structure": "a measured one from the Crystallography Open Database"}, "values": {"infrared_active_lines": 25, "strongest_line_cm-1": null, "as_calculated_for_the_unstable_structure": {"strongest_line_cm-1": 556, "its_intensity_km_per_mol": 3470, "total_intensity_km_per_mol": 8411, "highest_polar_longitudinal_frequency_cm-1": 875, "lines": [{"frequency_cm-1": -34, "symmetry": "A2", "relative_intensity": null, "raman_active": false, "kinetic_energy": "O 84%"}, {"frequency_cm-1": 39, "symmetry": "E (⊥ c)", "relative_intensity": 0, "raman_active": true, "kinetic_energy": "As 52%, Cs 28%, O 20%"}, {"frequency_cm-1": 47, "symmetry": "A1 (∥ c)", "relative_intensity": 0, "raman_active": true, "kinetic_energy": "Cs 97%"}, {"frequency_cm-1": 54, "symmetry": "E (⊥ c)", "relative_intensity": 0, "raman_active": true, "kinetic_energy": "Cs 86%"}, {"frequency_cm-1": 59, "symmetry": "E (⊥ c)", "relative_intensity": 0, "raman_active": true, "kinetic_energy": "Cs 93%"}, {"frequency_cm-1": 62, "symmetry": "A2", "relative_intensity": null, "raman_active": false, "kinetic_energy": "Cs 84%"}, {"frequency_cm-1": 69, "symmetry": "E (⊥ c)", "relative_intensity": 1, "raman_active": true, "kinetic_energy": "As 45%, Cs 41%"}, {"frequency_cm-1": 81, "symmetry": "A1 (∥ c)", "relative_intensity": 2, "raman_active": true, "kinetic_energy": "Cs 50%, As 29%, O 21%"}, {"frequency_cm-1": 95, "symmetry": "A2", "relative_intensity": null, "raman_active": false, "kinetic_energy": "O 59%, As 33%"}, {"frequency_cm-1": 97, "symmetry": "E (⊥ c)", "relative_intensity": 0, "raman_active": true, "kinetic_energy": "As 70%, O 29%"}, {"frequency_cm-1": 99, "symmetry": "A1 (∥ c)", "relative_intensity": 0, "raman_active": true, "kinetic_energy": "O 48%, As 44%"}, {"frequency_cm-1": 122, "symmetry": "E (⊥ c)", "relative_intensity": 3, "raman_active": true, "kinetic_energy": "O 63%, As 31%"}, {"frequency_cm-1": 141, "symmetry": "E (⊥ c)", "relative_intensity": 2, "raman_active": true, "kinetic_energy": "O 55%, As 44%"}, {"frequency_cm-1": 150, "symmetry": "A2", "relative_intensity": null, "raman_active": false, "kinetic_energy": "As 75%, O 25%"}, {"frequency_cm-1": 156, "symmetry": "A1 (∥ c)", "relative_intensity": 0, "raman_active": true, "kinetic_energy": "As 60%, O 38%"}, {"frequency_cm-1": 194, "symmetry": "A1 (∥ c)", "relative_intensity": 0, "raman_active": true, "kinetic_energy": "O 69%, As 31%"}, {"frequency_cm-1": 225, "symmetry": "E (⊥ c)", "relative_intensity": 0, "raman_active": true, "kinetic_energy": "O 86%"}, {"frequency_cm-1": 253, "symmetry": "E (⊥ c)", "relative_intensity": 8, "raman_active": true, "kinetic_energy": "O 74%, As 26%"}, {"frequency_cm-1": 279, "symmetry": "A2", "relative_intensity": null, "raman_active": false, "kinetic_energy": "O 54%, As 46%"}, {"frequency_cm-1": 291, "symmetry": "E (⊥ c)", "relative_intensity": 4, "raman_active": true, "kinetic_energy": "O 56%, As 44%"}, {"frequency_cm-1": 339, "symmetry": "A1 (∥ c)", "relative_intensity": 0, "raman_active": true, "kinetic_energy": "O 54%, As 46%"}, {"frequency_cm-1": 346, "symmetry": "E (⊥ c)", "relative_intensity": 20, "raman_active": true, "kinetic_energy": "O 62%, As 38%"}, {"frequency_cm-1": 457, "symmetry": "E (⊥ c)", "relative_intensity": 17, "raman_active": true, "kinetic_energy": "O 82%, As 18%", "motion": "stretches As–O"}, {"frequency_cm-1": 473, "symmetry": "E (⊥ c)", "relative_intensity": 0, "raman_active": true, "kinetic_energy": "O 78%, As 22%", "motion": "stretches As–O"}, {"frequency_cm-1": 548, "symmetry": "A2", "relative_intensity": null, "raman_active": false, "kinetic_energy": "O 79%, As 21%", "motion": "stretches As–O"}, {"frequency_cm-1": 556, "symmetry": "E (⊥ c)", "relative_intensity": 100, "raman_active": true, "kinetic_energy": "O 85%", "motion": "stretches As–O"}, {"frequency_cm-1": 562, "symmetry": "A1 (∥ c)", "relative_intensity": 15, "raman_active": true, "kinetic_energy": "O 78%, As 22%", "motion": "stretches As–O"}, {"frequency_cm-1": 655, "symmetry": "E (⊥ c)", "relative_intensity": 39, "raman_active": true, "kinetic_energy": "O 88%", "motion": "stretches As–O"}, {"frequency_cm-1": 746, "symmetry": "A2", "relative_intensity": null, "raman_active": false, "kinetic_energy": "O 91%", "motion": "stretches As–O"}, {"frequency_cm-1": 757, "symmetry": "A1 (∥ c)", "relative_intensity": 3, "raman_active": true, "kinetic_energy": "O 90%", "motion": "stretches As–O"}, {"frequency_cm-1": 838, "symmetry": "E (⊥ c)", "relative_intensity": 5, "raman_active": true, "kinetic_energy": "O 84%, As 16%", "motion": "stretches As–O"}, {"frequency_cm-1": 852, "symmetry": "A1 (∥ c)", "relative_intensity": 20, "raman_active": true, "kinetic_energy": "O 84%, As 16%", "motion": "stretches As–O"}]}}, "ground_state": {"method": "r²SCAN", "program": "dft", "energy_above_hull_meV_per_atom": 0, "magnetic_order": "none"}, "notes_on_the_results": {"notes": ["No line or strength counts as a value, since the structure is unstable.", "The Born charges, as means over directions and each element's atoms, are 1.33 for Cs, 2.32 for As and −1.73 for O. A line's dipole needn't follow from the mean Born charges, since their principal values run from 1.26 to 3.03 for As and from −3.71 to −0.78 for O.", "An imaginary frequency means that in r²SCAN the crystal would distort along that vibration. Moving the atoms along the vibration at 34i cm⁻¹ would lower the space group to P3."]}, "run_times": {"this_property": ["r²SCAN DFPT Γ-point phonons, permittivity and Born charges with their ground state (17 atoms, 36 k-points, further k-points of its own for the field's response): 51 s on 16 vCPUs (AMD EPYC)."]}}